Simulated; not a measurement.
{"formula": "KAuO", "space_group": "I4/mmm", "property": "refractive index and optical absorption", "method": {"name": "r²SCAN by independent particles, moved to HSE06's gap, without excitons, local fields, phonons or spin–orbit coupling", "program": "dft", "known_error": "In our tests on 54 crystals with direct gaps over 1.2 eV, it missed the refractive index measured below the gap by 3% on average, while Abbe numbers were about a quarter too high, and absorption near the edge was often only half the measured."}, "notes": ["If p, d or f levels of Au form a band edge, spin–orbit coupling mixes them, which can brighten a weak or forbidden transition, though not one that parity forbids, and can shrink the spread between polarisations.", "The onsets share the error of HSE06's gap. In our tests on 150 semiconductors to which it gave 1 to 4 eV, HSE06 missed the measured gap by 0.3 eV on average, and was up to about 1 eV too narrow in ionic ones.", "The remaining notes are on the crystal's structure and ground state.", "In our tests on compounds of Rh, Ir, Pd, Pt or Au with oxygen or a halogen, the gap in r²SCAN was typically 30 to 50% narrower than HSE06's, which may itself be too wide."], "caution": "Some of these results are doubtful; see the notes after them.", "structure": {"cell": {"a": 9.723, "c": 5.499}, "sites": [["K", "8i", 0.3121, 0, 0], ["Au", "8h", 0.3468, 0.3468, 0], ["O", "8j", 0.2047, 0.5, 0]], "relaxed_in": "r²SCAN", "starting_structure": "a calculated one, made by putting other elements into a structure from the Materials Project or the Crystallography Open Database and relaxing it with the learned potential PET-OMat"}, "values": {"refractive_index_at_long_wavelengths": 2.01, "electronic_permittivity": 4.05, "refractive_index_at_589_nm": 2.1, "refractive_index_at_589_nm_by_polarisation": {"across c": 2.17, "along c": 1.95}, "birefringence_at_long_wavelengths": 0.181, "birefringence_at_589_nm": 0.22, "abbe_number": 16, "onset_of_direct_absorption_at_1_per_μm_eV": 3.44, "onset_above_band_gap_eV": 0.68, "onset_of_direct_absorption_at_10_per_μm_eV": 3.92, "direct_absorption_at_589_nm_per_μm": 0, "efficiency_of_an_ideal_solar_cell_0.5_μm_thick_by_direct_absorption_percent": 1.2}, "ground_state": {"method": "r²SCAN", "program": "dft", "energy_above_hull_meV_per_atom": 0, "magnetic_order": "none"}, "notes_on_the_results": {"notes": ["Every transition is moved up by 0.95 eV, which makes the least direct gap 3.03 eV, as in HSE06. The band gap in HSE06 is 2.77 eV, and without phonons nothing is absorbed between the two.", "The transition across r²SCAN's least direct gap, at Γ, is forbidden or nearly so: its Kane energy 2|p|²/m is under 0.01 eV. The first transition at that point whose mean Kane energy is 1 eV or more lies 0.42 eV higher.", "Direct absorption that is under 1 per μm, but can still matter in a thick piece, begins at the least direct gap of 3.03 eV.", "Some polarisation reaches 1 per μm at 3.44 eV, and at 4.00 eV all of them do, a spread of 0.56 eV. By axis, it is first reached at 3.44 eV across c and 4.00 eV along c.", "Up to 10 eV, the mean ε₂, smoothed by 0.1 eV, has peaks of 7.0 at 5.9 eV, 4.1 at 7.4 eV and 3.8 at 8.3 eV.", "Sunlight (AM1.5G) offers 3.4 mA/cm² above the band gap of 2.77 eV, of which a film 500 nm thick on a mirror, with no reflection at its front, absorbs 0.6 by direct transitions. With only the radiative loss of a perfect absorber with that gap, a film's efficiency would be 1.2%.", "Spin–orbit coupling, which is left out, narrows the least direct gap by 0.32 eV, and may move the onsets by as much. The Abbe number would be lower, with the edge so near to blue light. A solar cell's efficiency could be far from this one."]}, "run_times": {"this_property": ["HSE06 single point with band energies (12 atoms, 45 k-points, bands at 6 k-points): 15 s on 16 vCPUs (AMD EPYC).", "r²SCAN single point with independent-particle optics (12 atoms, 81 k-points, 118 bands, k·p interpolation between the k-points): 47 s on 4 vCPUs (AMD EPYC).", "r²SCAN single point with independent-particle optics (12 atoms, 81 k-points, 1 k-point for the optics, 21 empty bands): 14 s on 4 vCPUs (AMD EPYC).", "Together these used 8.1 vCPU-minutes."]}}